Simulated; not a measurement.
{"formula": "SrAu2Sb2", "space_group": "P4/nmm", "property": "relaxed structure and formation energy", "method": {"name": "r²SCAN+rVV10", "program": "dft"}, "notes": ["A learned potential took the relaxation's first steps, and DFT finished it. No distortion of lower symmetry was looked for, except any that an order of spins or orbitals brings, so the crystal may be unstable against one.", "The values with spin–orbit coupling rest on a further run, with no atom moved. All the others leave it out.", "The hull is built from a list of measured and predicted phases of these elements, in the same method. Most of those were relaxed by a learned potential and then loosely by DFT, which in a few left the potential's cell as it was.", "In our tests the cohesive energies of 22 transition metals missed by 0.4 eV per atom on average, and a compound carries its elements' errors in proportion.", "The states at the Fermi level are averaged over about 0.1 eV.", "A label such as Au1 counts that element's sites, in the structure's order.", "The formation energy is relative to fcc Sr (ferromagnetic in r²SCAN+rVV10, unlike the real metal; the moments lower that metal by about 8 meV per Sr atom), fcc Au and rhombohedral Sb."], "structure": {"origin_choice": 2, "cell": {"a": 4.757, "c": 11.259}, "sites": [["Sr", "2c", 0.25, 0.25, 0.2343], ["Au", "2a", 0.75, 0.25, 0], ["Au", "2c", 0.25, 0.25, 0.6365], ["Sb", "2b", 0.75, 0.25, 0.5], ["Sb", "2c", 0.25, 0.25, 0.8706]], "relaxed_in": "r²SCAN+rVV10", "before_relaxation": {"source": "a guess, made by putting other elements into another crystal's structure, and relaxing or resizing it with learned potentials", "space_group": "P4/nmm", "origin_choice": 2, "cell": {"a": 4.775, "c": 11.322}, "sites": [["Sr", "2c", 0.25, 0.25, 0.2343], ["Au", "2a", 0.75, 0.25, 0], ["Au", "2c", 0.25, 0.25, 0.635], ["Sb", "2b", 0.75, 0.25, 0.5], ["Sb", "2c", 0.25, 0.25, 0.8695]]}}, "values": {"formation_energy_eV_per_atom": -0.559, "energy_above_hull_meV_per_atom": 59, "cohesive_energy_eV_per_atom": 3.59, "band_gap_eV": 0.0, "states_at_fermi_level_per_eV_per_atom": 0.33, "unenhanced_sommerfeld_coefficient_mJ_per_K2_per_mol_of_atoms": 0.77, "density_g_per_cm3": 9.45, "volume_Å3_per_atom": 25.48, "magnetic_order": "none", "formation_energy_with_spin_orbit_eV_per_atom": -0.561, "band_gap_with_spin_orbit_eV": 0.0, "states_at_fermi_level_with_spin_orbit_per_eV_per_atom": 0.33, "dimensions_of_bonding": 3, "is_polar": false, "nearest_neighbours_Å": {"Au–Sb": 2.64, "Sr–Au": 3.55}, "neighbours": {"Sr": "8 Au (4 at 3.55 and 4 at 3.67 Å) and 8 Sb (4 at 3.57 and 4 at 3.82 Å) [1 more Sb at 4.09 Å]", "Au1": "4 Sb at 2.79 Å, 4 Au at 3.36 Å and 4 Sr at 3.55 Å", "Au2": "5 Sb (1 at 2.64 and 4 at 2.83 Å) and 4 Sr at 3.67 Å", "Sb1": "4 Au at 2.83 Å, 4 Sb at 3.36 Å and 4 Sr at 3.82 Å [distorted cuboctahedron]", "Sb2": "5 Au (1 at 2.64 and 4 at 2.79 Å) and 4 Sr at 3.57 Å [1 more Sr at 4.09 Å]"}, "lowest_mixture_of_other_formulas": [{"formula": "SrAuSb", "space_group": "P6_3/mmc", "share_of_atoms": 0.6, "formation_energy_eV_per_atom": -1.002}, {"formula": "AuSb2", "space_group": "Pa-3", "share_of_atoms": 0.3, "formation_energy_eV_per_atom": -0.055, "structure_is_from": "the Materials Project"}, {"formula": "Au", "share_of_atoms": 0.1}], "energy_above_that_mixture_meV_per_atom": 59}, "notes_on_the_results": {"notes": ["Another structure of this formula, one built by analogy in space group P2_1/m, lies 15 meV per atom below the crystal. That structure has a formation energy of −0.574 eV per atom and 25.3 Å³ per atom, and is listed with 10 atoms in its primitive cell. On its own mesh of k-points, that structure's gap is zero in r²SCAN+rVV10.", "The relaxed crystal is itself among the listed phases, one built by analogy with a form of SrCu₂Sb₂.", "No lower state came from starting with parallel spins."], "on_the_method": {"known_error": "On compounds with a large volume per atom in our tests, it missed measured formation enthalpies by 0.06 eV per atom and volumes by 1.7% on average. Its competing phases and elements may have used any of our builds. Put on one zero, their energies agreed within 0.13 meV per atom in nine of ten, but about one magnetic run in fifty ended in another state."}}, "run_times": {"relaxation_and_ground_state": ["The learned potential PET-MAD, first guess at the structure, which DFT may not use (10 atoms): 10 s on 4 vCPUs (AMD EPYC).", "r²SCAN+rVV10 single point, 5 runs (10 atoms): from 8 s (128 k-points, light settings) to 16 s (384 k-points) on 4 vCPUs (AMD EPYC), summing to 64 s.", "r²SCAN+rVV10 relaxation, 2 runs (10 atoms): 11 s (384 k-points, 5 steps) and 14 s (144 k-points, 7 steps) on 16 vCPUs (AMD EPYC).", "r²SCAN+rVV10 single point with band energies (10 atoms, 192 k-points, bands at 101 k-points): 10 s on 16 vCPUs (AMD EPYC).", "r²SCAN+rVV10 single point with density of states (10 atoms, 72 k-points, 576-point k-mesh for the density of states): 9 s on 16 vCPUs (AMD EPYC).", "r²SCAN+rVV10+SOC single point with density of states (10 atoms, 72 k-points, 576-point k-mesh for the density of states): 25 s on 16 vCPUs (AMD EPYC).", "Together these used 23 vCPU-minutes."]}}